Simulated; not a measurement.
{"formula": "V2O3F3", "space_group": "P1", "property": "band gap and magnetic moments under pressure", "method": {"name": "r²SCAN+U (U = 1 eV on V), from cells of slightly less and more volume with the shape and atoms relaxed, at 0 K", "program": "dft", "known_error": "In our tests of r²SCAN on nine mostly stiff crystals without moments, the gap's dE/d ln V was on average 1.0 eV from the measured one and its dE/dP 7 meV per GPa, though a soft crystal's error per GPa can be many times that, and those tests say nothing of a magnet's slopes."}, "notes": ["The remaining notes are on the crystal's structure and ground state.", "r²SCAN+U can choose the wrong magnetic order, or give one to a crystal that really has none.", "A U can give moments to a compound with one d electron that really has none, as it does the metal SrVO₃, and VO₂, whose ions really pair."], "caution": "The crystal's structure or ground state is in some doubt; see the notes after the results.", "structure": {"cell": {"a": 5.165, "b": 5.154, "c": 12.987, "alpha": 88.94, "beta": 89.8, "gamma": 60.29}, "sites": [["V", "1a", 0, 0, 0], ["V", "1a", 0.0265, 0.9633, 0.5], ["V", "1a", 0.3223, 0.3583, 0.3408], ["V", "1a", 0.391, 0.3447, 0.8275], ["V", "1a", 0.6467, 0.657, 0.1588], ["V", "1a", 0.7209, 0.6298, 0.6685], ["O", "1a", 0.0063, 0.4257, 0.7408], ["O", "1a", 0.1342, 0.2334, 0.4044], ["O", "1a", 0.2675, 0.6532, 0.4074], ["O", "1a", 0.3703, 0.7664, 0.0755], ["O", "1a", 0.4376, 0.5542, 0.7379], ["O", "1a", 0.602, 0.4369, 0.2387], ["O", "1a", 0.6791, 0.249, 0.9039], ["O", "1a", 0.8047, 0.9125, 0.0748], ["O", "1a", 0.9239, 0.7715, 0.5748], ["F", "1a", 0.0437, 0.5648, 0.2374], ["F", "1a", 0.1066, 0.6684, 0.905], ["F", "1a", 0.2523, 0.1045, 0.9066], ["F", "1a", 0.3562, 0.9189, 0.5763], ["F", "1a", 0.4724, 0.996, 0.2381], ["F", "1a", 0.585, 0.9953, 0.7462], ["F", "1a", 0.7001, 0.0843, 0.3995], ["F", "1a", 0.7675, 0.3448, 0.5664], ["F", "1a", 0.9415, 0.3513, 0.0743]], "relaxed_in": "r²SCAN+U (U = 1 eV on V)", "starting_structure": "a calculated one from the Materials Project"}, "values": {"gap_slope_with_pressure_meV_per_GPa": -51.0, "gap_slope_with_log_volume_eV": 1.17, "least_direct_gap_slope_with_log_volume_eV": 1.2, "log_moment_slope_with_log_volume": 0.22, "hydrostatic_bulk_modulus_GPa": 23.0}, "ground_state": {"method": "r²SCAN+U", "program": "dft", "energy_above_hull_meV_per_atom": 16, "band_gap_eV": 1.53, "magnetic_order": "antiferromagnetic"}, "notes_on_the_results": {"notes": ["With 2% less and more volume (steps of 0.02 in ln V), and the shape and atoms relaxed, in the same magnetic order, the pressure changes by +0.49 and −0.43 GPa, which is a bulk modulus of 23.0 GPa. Each 1% of volume changes a by 0.50%, b by 0.47% and c by 0.02%, and the angles too.", "The r²SCAN+U gap changes by −23 meV when squeezed and by +24 meV when stretched, so dE/d ln V is 1.17 eV and dE/dP is −51.0 meV per GPa.", "The least direct gap changes by −23 meV when squeezed and by +25 meV when stretched, so its dE/d ln V is 1.20 eV and its dE/dP is −52.1 meV per GPa.", "The integral of the spin density's size, which is 0.20 μB per atom, changes by −0.45% when squeezed and by +0.45% when stretched, so d ln m/d ln V is 0.22.", "The remaining notes are on the crystal's structure and ground state.", "Another structure of this formula, one built by analogy in space group P-1, is large and not calculated here, and lies about 11 meV per atom below the crystal by learned potentials' estimate. The estimate rests on a structure that a learned potential relaxed, and DFT didn't."]}, "run_times": {"this_property": ["r²SCAN+U relaxation in a fixed cell, 9 runs (48 atoms, 84 k-points, spin-polarised): from 6.0 min (6 steps) to 12 min (8 steps) on 16 vCPUs (Intel Xeon), summing to 77 min.", "r²SCAN+U single point with band energies, 3 runs (48 atoms, 84 k-points, spin-polarised): from 2.2 min to 3.1 min (both of those: bands at 46 k-points) on 16 vCPUs (Intel Xeon), summing to 8.0 min.", "Together these used 23 vCPU-hours."]}}